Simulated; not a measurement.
{"material": "amorphous SiO₂/largely crystalline HfO₂ with an oxide layer of 75% Nb and 25% Ca", "family": "dipole layers between amorphous silica and largely crystalline hafnia", "design": {"dopant": "Ca", "codopant": "Nb", "share": 75}, "added_cations_1e14_per_cm2": {"Ca": 1.81, "Nb": 5.44}, "method": "Learned potentials made this structure. NEP89 quenched the two films, and PET-MAD relaxed them, and then, with every mass set to 25 u, melted the middle of the stack at 5000 K, held it at 3200 K for 4.5 ps, cooled it to 1400 K in 9 ps and then to 100 K, and relaxed it. r²SCAN at 500 eV (PAW, Γ point, dipole correction) then relaxed it for up to 12 steps, towards 0.12 eV/Å. Atoms tagged 0 stayed where the potentials put them, and those tagged 2 moved as one body. The undoped stacks' and crystalline oxides' values were calculated beforehand in the DFT code, with the same PAW files. A threshold shift is the vacuum step of a blank, which is the same stack with a layer of HfO₂, less this stack's.", "check_against_measurements": "This method missed its check: for six elements, differences between mean shifts were 0.32 V off, where 0.25 was allowed and predicting no change gives 0.44. That supports a large change's direction, and not its size. The other quantities are unchecked. No measured shift was compared for Ca. No measured shift was compared for Nb.", "limits": "There is no silicon channel, gate metal or fixed charge, and the layer was put at the interface by hand. The potentials have no explicit long-range electrostatics. PET-MAD's energies favour large dipoles more than r²SCAN's do, so it probably exaggerates differences between layers. The slab's free faces can set its gap. The melt's height is fixed by an assumed volume for each oxide, which the added thickness mostly repeats.", "note": "This is one small glass. Its step scatters from glass to glass by 0.6 to 1.2 V, depending on the layer, so only the mean of many is a prediction. A state's shares are as the DFT code divides it among the atoms, and another division would give other shares.", "zero_of_the_shifts": "The blank only adds HfO₂ to HfO₂, which should shift nothing, yet its vacuum step lies 0.26 ± 0.05 V from that of the stack with no layer, for an unknown cause. So the zero of these shifts is unsure by about that much, and those from the blank were mostly more negative than the measured ones.", "threshold_shift_of_all_cells_V": {"mean": -0.289, "standard_error": 0.073, "cells": 126, "mean_from_the_stack_with_no_layer": -0.029}, "r2SCAN": {"vacuum_step_hafnia_less_silica_eV": -1.503, "slab_gap_eV": 2.742, "highest_filled_state_shares": {"O": 0.95, "Si": 0.04, "Hf": 0.0, "Nb": 0.0, "Ca": 0.01}, "lowest_empty_state_shares": {"O": 0.3, "Si": 0.01, "Hf": 0.02, "Nb": 0.67, "Ca": 0.0}, "threshold_shift_V": -0.496, "largest_force_left_eV_per_angstrom": 0.237, "dopants": {"Ca": {"effective_coordination_number": 5.12, "oxygen_bond_angstrom": 2.427, "share_of_its_oxygens_on_Si": 0.55, "share_of_its_oxygens_on_Hf": 0.09}, "Nb": {"effective_coordination_number": 4.57, "oxygen_bond_angstrom": 1.929, "share_of_its_oxygens_on_Si": 0.27, "share_of_its_oxygens_on_Hf": 0.58}}, "Si_O_Si_bridges": 43, "oxygens_on_one_Si": 10, "O_O_bonds": 0}, "HSE06_on_that_structure": {"vacuum_step_hafnia_less_silica_eV": -1.614, "slab_gap_eV": 3.864}, "structure_from_the_learned_potentials": {"cell_angstrom": [10.5, 10.5, 29.0], "elements": "O O O O Si O O Si O O O Si O O Si O O Si O O O O O O O O O O Si O Si O Si O O Si O Si O O O O Si O Si O O Si O O Si Si Si O O Si O O O O O Si Si O Si Si O Si Si Si O O O O O O O O O O O Hf Hf O Hf Hf O O O O O O O O O O O O O Hf O Hf O Hf O O O Hf O O O O Hf O O O O O Hf O Hf O Hf Hf Hf Hf Hf Hf Hf Hf O O O Hf Hf O O Hf O O O Hf O Hf Nb Nb O O O O O Nb Ca O Nb O Nb O O O O O O O Nb O O O Ca", "tags": "1011110101001111001100110100100110001000100101010101011100000001010010011121111122212121112221212222221212111222111122121121111121221222222211121111111111111111111111111", "positions_angstrom": [[9.571, 1.156, 10.933], [8.316, 8.392, 5.262], [3.31, 2.721, 11.48], [8.85, 1.594, 14.361], [8.22, 3.048, 13.734], [8.496, 3.191, 12.172], [6.318, 6.711, 5.083], [1.783, 2.044, 11.393], [1.421, 1.264, 5.337], [4.363, 2.3, 9.031], [6.534, 1.057, 5.762], [5.37, 5.598, 5.775], [3.897, 9.978, 9.868], [4.196, 5.266, 9.522], [8.023, 0.854, 15.605], [0.612, 3.143, 11.738], [9.181, 1.003, 5.403], [1.27, 0.757, 8.634], [10.001, 8.845, 18.168], [5.618, 3.926, 11.041], [0.269, 9.429, 5.538], [5.67, 9.144, 5.57], [7.934, 7.391, 12.074], [3.218, 7.585, 8.689], [2.613, 5.385, 7.378], [6.498, 6.376, 10.199], [7.86, 4.992, 7.939], [8.038, 2.604, 7.12], [5.264, 5.488, 10.726], [3.978, 0.631, 5.538], [2.709, 4.539, 5.994], [9.097, 6.233, 9.844], [2.782, 8.811, 9.695], [3.137, 3.019, 6.291], [5.168, 0.045, 7.835], [8.206, 8.943, 8.162], [1.448, 9.677, 9.255], [0.126, 0.5, 5.921], [1.202, 4.577, 5.402], [2.591, 0.856, 7.707], [8.802, 4.441, 14.383], [9.595, 8.329, 7.583], [6.825, 8.054, 5.844], [4.543, 6.231, 11.956], [2.78, 1.459, 6.206], [1.494, 1.842, 9.764], [8.992, 4.563, 5.6], [7.908, 7.15, 10.46], [10.44, 6.802, 5.609], [5.448, 1.203, 10.766], [10.389, 5.257, 6.082], [3.911, 7.69, 12.339], [3.793, 6.082, 8.219], [1.75, 0.734, 12.281], [9.404, 3.64, 9.713], [4.669, 2.689, 10.605], [3.939, 5.173, 5.106], [8.042, 10.459, 7.596], [7.034, 8.044, 7.473], [0.086, 0.824, 7.533], [4.993, 6.322, 7.175], [9.786, 8.22, 5.968], [7.77, 4.099, 6.59], [8.032, 8.63, 9.744], [9.235, 4.966, 8.809], [4.729, 0.693, 9.251], [6.305, 4.276, 5.931], [5.329, 0.082, 6.212], [9.637, 2.731, 11.068], [7.97, 1.132, 6.485], [10.423, 5.112, 7.717], [2.823, 8.148, 11.194], [4.889, 2.644, 17.822], [7.712, 1.683, 19.436], [5.716, 7.127, 23.863], [4.186, 8.952, 18.22], [9.854, 3.63, 20.164], [1.793, 7.246, 19.696], [4.909, 0.18, 20.262], [6.962, 3.952, 19.274], [8.478, 1.876, 22.1], [1.758, 8.872, 23.489], [4.345, 0.124, 22.39], [9.858, 0.084, 20.259], [9.592, 3.626, 22.39], [5.784, 5.392, 19.853], [5.757, 5.37, 21.907], [6.296, 7.737, 15.118], [8.995, 10.338, 16.45], [4.493, 7.172, 20.157], [8.158, 7.122, 23.915], [2.906, 0.123, 23.914], [3.23, 5.374, 22.101], [1.897, 3.681, 20.125], [0.465, 7.125, 23.861], [9.978, 1.717, 18.313], [5.716, 3.623, 23.864], [0.508, 8.872, 21.904], [2.906, 3.623, 23.917], [1.758, 5.373, 23.489], [8.157, 0.123, 23.913], [7.01, 8.872, 23.49], [6.664, 2.869, 14.141], [1.759, 1.871, 23.489], [9.868, 7.166, 20.292], [0.507, 5.374, 21.903], [6.349, 10.433, 18.019], [8.462, 7.329, 18.749], [2.058, 5.239, 18.167], [3.229, 1.875, 22.1], [8.48, 8.873, 22.1], [8.478, 5.374, 22.099], [5.8, 6.168, 16.356], [0.951, 9.233, 14.835], [7.39, 10.127, 12.723], [9.942, 3.794, 16.734], [8.157, 3.625, 23.917], [5.756, 1.865, 21.907], [3.254, 7.151, 18.285], [0.506, 1.864, 21.905], [0.877, 1.776, 19.748], [2.954, 7.464, 13.659], [7.009, 1.872, 23.491], [5.724, 8.887, 19.668], [0.743, 8.992, 19.859], [0.605, 5.418, 19.755], [8.583, 0.136, 18.522], [8.734, 3.388, 18.448], [4.344, 3.625, 22.393], [5.767, 1.877, 19.552], [2.906, 7.123, 23.914], [5.757, 8.871, 21.907], [7.127, 6.751, 20.069], [9.595, 0.124, 22.388], [7.009, 5.373, 23.491], [3.229, 8.873, 22.1], [0.466, 3.625, 23.859], [4.344, 7.125, 22.39], [5.716, 0.124, 23.863], [0.465, 0.124, 23.861], [7.432, 4.998, 16.716], [5.543, 9.25, 16.571], [4.507, 3.56, 20.2], [9.595, 7.124, 22.388], [9.271, 5.293, 16.006], [3.158, 3.704, 18.623], [7.77, 9.104, 19.547], [8.672, 7.274, 16.669], [4.443, 1.784, 15.07], [7.497, 2.054, 16.619], [8.971, 8.622, 14.407], [7.318, 8.542, 13.491], [5.144, 0.505, 13.128], [5.128, 8.698, 12.707], [5.596, 2.824, 15.848], [1.885, 0.056, 19.761], [2.647, 8.399, 15.255], [3.959, 7.203, 16.285], [0.152, 6.58, 15.493], [6.695, 10.446, 15.217], [3.915, 9.711, 15.36], [4.613, 5.468, 18.148], [9.505, 5.494, 18.437], [6.328, 7.664, 17.783], [10.186, 8.381, 16.103], [2.23, 2.258, 18.12], [1.671, 8.083, 16.962], [4.929, 4.533, 15.585], [10.181, 0.027, 12.725]]}, "structure_after_r2SCAN": {"cell_angstrom": [10.5, 10.5, 29.0], "elements": "O O O O Si O O Si O O O Si O O Si O O Si O O O O O O O O O O Si O Si O Si O O Si O Si O O O O Si O Si O O Si O O Si Si Si O O Si O O O O O Si Si O Si Si O Si Si Si O O O O O O O O O O O Hf Hf O Hf Hf O O O O O O O O O O O O O Hf O Hf O Hf O O O Hf O O O O Hf O O O O O Hf O Hf O Hf Hf Hf Hf Hf Hf Hf Hf O O O Hf Hf O O Hf O O O Hf O Hf Nb Nb O O O O O Nb Ca O Nb O Nb O O O O O O O Nb O O O Ca", "tags": "1011110101001111001100110100100110001000100101010101011100000001010010011121111122212121112221212222221212111222111122121121111121221222222211121111111111111111111111111", "positions_angstrom": [[9.638, 1.163, 10.869], [8.316, 8.392, 5.262], [3.32, 2.735, 11.462], [8.645, 1.728, 14.086], [8.075, 3.199, 13.475], [8.415, 3.269, 11.92], [6.318, 6.711, 5.083], [1.774, 2.095, 11.363], [1.421, 1.264, 5.337], [4.344, 2.338, 8.986], [6.534, 1.057, 5.762], [5.37, 5.598, 5.775], [3.824, 10.016, 9.848], [4.136, 5.274, 9.537], [7.757, 0.971, 15.271], [0.587, 3.156, 11.718], [9.181, 1.003, 5.403], [1.27, 0.757, 8.634], [9.799, 8.986, 17.773], [5.626, 3.942, 10.996], [0.269, 9.429, 5.538], [5.67, 9.144, 5.57], [7.746, 7.42, 12.02], [3.232, 7.61, 8.622], [2.613, 5.385, 7.378], [6.457, 6.373, 10.087], [7.86, 4.992, 7.939], [8.038, 2.604, 7.12], [5.254, 5.496, 10.689], [3.978, 0.631, 5.538], [2.709, 4.539, 5.994], [9.07, 6.19, 9.893], [2.751, 8.812, 9.617], [3.137, 3.019, 6.291], [5.168, 0.045, 7.835], [8.206, 8.943, 8.162], [1.406, 9.676, 9.222], [0.126, 0.5, 5.921], [1.202, 4.577, 5.402], [2.591, 0.856, 7.707], [8.717, 4.584, 14.08], [9.595, 8.329, 7.583], [6.825, 8.054, 5.844], [4.561, 6.254, 11.93], [2.78, 1.459, 6.206], [1.528, 1.844, 9.757], [8.992, 4.563, 5.6], [7.859, 7.135, 10.422], [10.44, 6.802, 5.609], [5.381, 1.205, 10.725], [10.389, 5.257, 6.082], [3.816, 7.667, 12.248], [3.793, 6.082, 8.219], [1.841, 0.791, 12.291], [9.492, 3.598, 9.601], [4.679, 2.71, 10.559], [3.939, 5.173, 5.106], [8.042, 10.459, 7.596], [7.034, 8.044, 7.473], [0.086, 0.824, 7.533], [4.993, 6.322, 7.175], [9.786, 8.22, 5.968], [7.77, 4.099, 6.59], [8.039, 8.614, 9.732], [9.235, 4.966, 8.809], [4.68, 0.717, 9.217], [6.305, 4.276, 5.931], [5.329, 0.082, 6.212], [9.638, 2.74, 10.975], [7.97, 1.132, 6.485], [10.423, 5.112, 7.717], [2.754, 8.117, 11.094], [4.675, 2.774, 17.454], [7.533, 1.804, 19.088], [5.555, 7.276, 23.49], [4.026, 9.101, 17.907], [9.675, 3.787, 19.776], [1.664, 7.374, 19.414], [4.739, 0.352, 19.895], [6.746, 4.023, 18.9], [8.318, 2.024, 21.727], [1.598, 9.021, 23.116], [4.184, 0.272, 22.017], [9.69, 0.212, 19.889], [9.431, 3.774, 22.017], [5.624, 5.512, 19.498], [5.596, 5.519, 21.534], [6.147, 7.865, 14.858], [8.76, 10.494, 16.12], [4.381, 7.311, 19.813], [7.997, 7.27, 23.542], [2.745, 0.272, 23.54], [3.069, 5.523, 21.728], [1.726, 3.814, 19.761], [0.304, 7.274, 23.488], [9.775, 1.837, 17.948], [5.555, 3.772, 23.492], [0.347, 9.02, 21.531], [2.746, 3.772, 23.544], [1.597, 5.522, 23.116], [7.996, 0.271, 23.54], [6.85, 9.021, 23.117], [6.519, 3.147, 13.867], [1.598, 2.02, 23.116], [9.718, 7.317, 19.914], [0.346, 5.523, 21.53], [6.197, 10.515, 17.655], [8.284, 7.451, 18.393], [1.9, 5.393, 17.814], [3.068, 2.023, 21.728], [8.32, 9.021, 21.727], [8.317, 5.523, 21.726], [5.704, 6.281, 16.055], [0.793, 9.365, 14.571], [7.355, 10.247, 12.304], [9.818, 3.889, 16.41], [7.996, 3.774, 23.544], [5.596, 2.014, 21.534], [3.134, 7.276, 17.996], [0.345, 2.013, 21.532], [0.687, 1.904, 19.367], [2.836, 7.459, 13.529], [6.848, 2.02, 23.118], [5.551, 9.072, 19.32], [0.574, 9.11, 19.464], [0.457, 5.574, 19.383], [8.386, 0.252, 18.19], [8.546, 3.51, 18.083], [4.183, 3.773, 22.02], [5.594, 2.054, 19.178], [2.746, 7.272, 23.542], [5.596, 9.02, 21.534], [7.07, 6.73, 19.711], [9.434, 0.273, 22.015], [6.848, 5.522, 23.118], [3.068, 9.022, 21.727], [0.305, 3.774, 23.486], [4.183, 7.274, 22.017], [5.556, 0.273, 23.49], [0.304, 0.272, 23.488], [7.314, 5.06, 16.408], [5.337, 9.32, 16.235], [4.317, 3.702, 19.834], [9.434, 7.273, 22.015], [9.181, 5.418, 15.714], [2.968, 3.829, 18.244], [7.596, 9.208, 19.226], [8.435, 7.363, 16.297], [4.216, 1.969, 14.681], [7.218, 2.158, 16.276], [8.794, 8.862, 14.128], [7.011, 8.788, 13.163], [4.082, 0.539, 12.891], [4.977, 8.787, 12.525], [5.381, 2.995, 15.482], [1.697, 0.192, 19.375], [2.436, 8.477, 15.078], [3.902, 7.398, 16.016], [0.006, 6.772, 15.198], [6.501, 10.503, 14.821], [3.677, 9.837, 15.043], [4.46, 5.585, 17.802], [9.4, 5.663, 18.024], [6.172, 7.763, 17.509], [9.843, 8.561, 15.685], [2.01, 2.409, 17.725], [1.604, 8.192, 16.779], [4.718, 4.71, 15.284], [10.081, 0.044, 12.685]]}, "run_times": ["melt and quench of 2 cells with the learned potential PET-MAD, 64 runs (169 atoms): 3,051 to 6,367 s each on 4 vCPUs (AMD EPYC).", "r²SCAN relaxation, 128 runs (169 atoms): 98 to 828 s each on 16 vCPUs (AMD EPYC, Intel Xeon).", "HSE06 single point, 3 runs (169 atoms): 492 to 898 s each on 16 vCPUs (AMD EPYC, Intel Xeon)."]}